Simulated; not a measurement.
{"formula": "BaGa4O7", "space_group": "Pmn2_1", "property": "point defect", "of": {"defect": "Pr on Ba's site"}, "method": {"name": "r²SCAN supercell at one k-point, searched from several starting structures in PBEsol, relaxed in VASP, given its energies by single points in our DFT code, corrected for its size, and set against HSE06's band edges, with the 4f electrons of Pr held in the core, as many as Pr³⁺ has", "program": "VASP 6.6.1 for the supercells' structures, with our DFT code for their energies, our DFT code for the band edges and the permittivity, and pydefect 0.10.1 for the correction", "known_error": "This sort of defect wasn't checked systematically, but donors' levels deeper than 0.1 eV were 0.4 eV from measured ones on average, and anion vacancies' 0.6 eV; any level at which the 4f shell of Pr gains or loses an electron is missing, and so is any charge that needs one; formation energies were 0.5 eV off for Schottky and Frenkel pairs, nearly all in halides, and a like calculation of neutral oxygen vacancies was 0.8 eV off. All those tests but the oxygen vacancies' had VASP's energies for the supercells, and not our DFT code's. The cells weren't relaxed again in our DFT code, which would usually change the energies only slightly."}, "notes": ["Charges from +1 to −1 were calculated, in a supercell of 96 atoms whose images lie 10.5 Å apart. There, at one mean-value k-point, away from Γ, VASP relaxed eleven defect structures with PBEsol, and then, with r²SCAN, the best at each charge that the defect held. A relaxation stops, often at its first step in the second functional, once it is predicted to gain under 4 meV more in the first or 8 meV in the second, and that gain is counted. One that runs out of steps may have up to 50 meV left. The size correction (after Kumagai and Oba) uses a static permittivity of 10.8 to 15.2 by axis.", "The remaining notes are on the crystal's structure and ground state.", "The gap in r²SCAN is typically 20 to 30% too narrow, by our tests."], "caution": "Some of these results are doubtful; see the notes after them.", "values": {"host_band_gap_eV": 4.58, "stable_charges": [1, 0], "transition_levels": [{"charges": "+1/0", "above_valence_band_eV": 4.55, "below_conduction_band_eV": 0.03, "kind": "shallow donor"}], "formation_energy_with_fermi_level_at_valence_band_top_eV": {"+1": -2.27, "0": 2.28, "-1": 6.89}, "formation_energy_with_fermi_level_in_mid_gap_eV": 0.02, "growth_for_these_energies": {"favours_the_defect": "most", "chemical_potentials_from_elements_at_0_K_eV": {"Pr": -4.33, "Ba": -3.44}, "in_equilibrium_with": ["the phases into which the crystal would decompose, in its place", "solid Ba₂Ga₆O₁₁ from the Materials Project", "solid BaGa₁₂O₁₉ from the Materials Project", "solid GaO from our own calculations", "solid Pr₃Ga₅O₁₂ from the Materials Project"]}}, "structure": {"cell": {"a": 13.109, "b": 5.237, "c": 4.985}, "sites": [["Ba", "2a", 0, 0.1772, 0], ["Ga", "4b", 0.1172, 0.6782, 0.4955], ["Ga", "4b", 0.249, 0.1871, 0.4841], ["O", "2a", 0, 0.8244, 0.3799], ["O", "4b", 0.1265, 0.7232, 0.8597], ["O", "4b", 0.1282, 0.3399, 0.4109], ["O", "4b", 0.2319, 0.8505, 0.3551]], "relaxed_in": "r²SCAN", "starting_structure": "a calculated one from the Alexandria database"}, "ground_state": {"method": "r²SCAN", "program": "our DFT code", "energy_above_hull_meV_per_atom": 37, "magnetic_order": "none"}, "notes_on_the_results": {"notes": ["Aligned by the mean electrostatic potential, HSE06's valence-band top lies 0.78 eV below r²SCAN's, and its conduction-band bottom 0.35 eV above r²SCAN's, whose gap is 3.45 eV with the supercell's settings. Unless it is said below, a deep level stays put while those edges move, so its depth changes by that edge's shift.", "The formation energies and levels are from single points in our DFT code with r²SCAN, at the same k-point, on the structures that VASP relaxed: the perfect cell's and the defect's at charges of +1 and −1. The elements' energies are our DFT code's too, as the chemical potentials are. The structures, the spins, the orbitals that decide which states count and the band masses are VASP's. So are r²SCAN's own gap and band edges above. Our DFT code holds the 4f electrons of Pr in the core too, with an f projector that was set by agreement with VASP.", "The level (+1/0) is shallow: no deeper state of its electron was found by a search that began in PBEsol, and a hydrogen-like model with a calculated band mass of 0.36 free-electron masses binds it by roughly 0.031 eV. No negative state was found to be stable in the gap (though −1 misses by only 0.04 eV).", "At a charge of +1, it has 5 O at 2.27 to 2.51 Å, where Ba had 5 O at 2.65 to 2.98 Å, and lies 0.4 Å off the site.", "At a charge of −1 it or the atoms near it can rearrange, but the best such structure that was found misses being stable by 0.04 eV where it comes nearest: it has 5 O at 2.23 to 2.61 Å, where Ba had 5 O at 2.65 to 2.98 Å, and lies 0.3 Å off the site, and one O atom has moved 2.1 Å off its site.", "The competing phases have Pr only as trivalent, so a real phase with another valence could raise the defect's least cost. These energies put the crystal 31 meV per atom above its competing phases of other formulas, so it is taken as level with them, which narrows the chemical potentials' range or fixes them.", "The 4f electrons of Pr are held in the core, so any band edge, level or trapping that they would bring is left out. At a charge of −1 the extra electrons spread widely from each of the search's usual starting structures that settled in PBEsol, whose conduction band lies too low. So four distorted starting structures were relaxed again at a k-point where that band lies 0.77 eV higher. The lowest structure that kept those electrons localised was relaxed in r²SCAN at the usual k-point, and kept them there too.", "O₂ is taken as no richer than at 1000 K and 1 bar, and all else is at 0 K. With the Fermi level less than 2.27 eV above the valence-band top its energy is below zero, so it would form until it had pushed the Fermi level back.", "Only the nearest neighbours are listed, so longer bonds may be left out. HSE06 often makes so wide a gap too narrow, by a few tenths of an eV or, in the widest, by over 2 eV, so levels may lie further from one edge or both than is given, and one just inside the true gap may be missed. The edges' error also passes into the formation energies of charged states, and of those with a shallow or localised carrier.", "The remaining notes are on the crystal's structure and ground state.", "The crystal lies 37 meV per atom above another structure of this formula, one built by analogy with a form of BaFe₄O₇, in space group P6_3/m."]}, "run_times": {"this_property": ["Our DFT code, r²SCAN single point (24 atoms, 32 k-points): 17 s on 4 vCPUs (AMD EPYC).", "Our DFT code, HSE06 single point (24 atoms, 18 k-points): 84 s on 16 vCPUs (AMD EPYC).", "Our DFT code, r²SCAN single point with band energies (24 atoms, 64 k-points, bands at 4 k-points): 24 s on 4 vCPUs (AMD EPYC).", "Our DFT code, r²SCAN DFPT Γ-point phonons, permittivity and Born charges with their ground state (24 atoms, 32 k-points, further k-points of its own for the field's response): 2.0 min on 16 vCPUs (AMD EPYC).", "pydefect, finite-size charge corrections, 12 runs: 2 to 3 s each on 4 vCPUs (AMD EPYC), summing to 25 s.", "Our DFT code, r²SCAN single point, 2 runs (96 atoms, 1 k-point, charged cell): 26 to 28 s each on 16 vCPUs (Intel Xeon).", "Our DFT code, r²SCAN single point (96 atoms, 1 k-point): 2.1 min on 4 vCPUs (Intel Xeon).", "Its runs, timed or not, include those on the perfect crystal, and any on an element, but not those behind its hull of competing phases."]}}